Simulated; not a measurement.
{"formula": "PbY2Si2S8", "space_group": "Cc", "property": "electric field gradients and quadrupole couplings", "method": {"name": "r²SCAN", "program": "dft", "known_error": "In our tests on 74 crystals, 83 quadrupole couplings of various elements lay typically 10% from the measured ones, and within 25% four times in five, though small ones can be far off."}, "notes": ["The gradients are for atoms at rest. Vzz is the tensor's principal value of largest size. A coupling is the size of eQVzz/h, for the isotope's tabulated quadrupole moment Q (Stone, IAEA, INDC(NDS)-0833, 2021). A site's number counts its element's sites in the structure's order.", "Spin–orbit coupling is left out, which can move the gradients at and beside Pb. In our tests it moved some heavy elements' by next to nothing, and Bi's in Bi₂Se₃ by over half.", "We haven't compared a gradient at Pb with measurement, so the known error doesn't cover it.", "The remaining notes are on the crystal's structure and ground state.", "The gap in r²SCAN is typically 20 to 30% too narrow, by our tests.", "With spin–orbit coupling a gap in r²SCAN is usually too narrow, so it needn't be nearer the real one than the gap without."], "caution": "Some of these results are doubtful; see the notes after them.", "values": {"sites": {"Pb": {"Vzz_1e21_V_per_m2": 17.9, "asymmetry": 0.49}, "Y1": {"Vzz_1e21_V_per_m2": -7.27, "asymmetry": 0.25}, "Y2": {"Vzz_1e21_V_per_m2": -6.53, "asymmetry": 0.56}, "Si1": {"Vzz_1e21_V_per_m2": 0.82, "asymmetry": 0.41}, "Si2": {"Vzz_1e21_V_per_m2": -0.85, "asymmetry": 0.87}, "S1": {"Vzz_1e21_V_per_m2": 9.19, "asymmetry": 0.69, "Vzz_axis": "towards a neighbouring Si", "isotope": "33S", "quadrupole_coupling_size_MHz": 15.4, "highest_NQR_line_MHz": 8.3}, "S2": {"Vzz_1e21_V_per_m2": 6.98, "asymmetry": 0.25, "Vzz_axis": "towards a neighbouring Si", "isotope": "33S", "quadrupole_coupling_size_MHz": 11.7, "highest_NQR_line_MHz": 5.91}, "S3": {"Vzz_1e21_V_per_m2": 7.55, "asymmetry": 0.11, "Vzz_axis": "towards a neighbouring Si", "isotope": "33S", "quadrupole_coupling_size_MHz": 12.7, "highest_NQR_line_MHz": 6.35}, "S4": {"Vzz_1e21_V_per_m2": 7.02, "asymmetry": 0.89, "Vzz_axis": "towards a neighbouring Si", "isotope": "33S", "quadrupole_coupling_size_MHz": 11.8, "highest_NQR_line_MHz": 6.62}, "S5": {"Vzz_1e21_V_per_m2": 7.83, "asymmetry": 0.25, "Vzz_axis": "towards a neighbouring Si", "isotope": "33S", "quadrupole_coupling_size_MHz": 13.1, "highest_NQR_line_MHz": 6.63}, "S6": {"Vzz_1e21_V_per_m2": 8.96, "asymmetry": 0.5, "Vzz_axis": "towards a neighbouring Si", "isotope": "33S", "quadrupole_coupling_size_MHz": 15.0, "highest_NQR_line_MHz": 7.83}, "S7": {"Vzz_1e21_V_per_m2": 6.97, "asymmetry": 0.27, "Vzz_axis": "towards a neighbouring Si", "isotope": "33S", "quadrupole_coupling_size_MHz": 11.7, "highest_NQR_line_MHz": 5.92}, "S8": {"Vzz_1e21_V_per_m2": 8.04, "asymmetry": 0.29, "Vzz_axis": "towards a neighbouring Si", "isotope": "33S", "quadrupole_coupling_size_MHz": 13.5, "highest_NQR_line_MHz": 6.84}}}, "structure": {"cell": {"a": 15.165, "b": 9.055, "c": 10.011, "beta": 119.82}, "sites": [["Pb", "4a", 0, 0.0755, 0], ["Y", "4a", 0.1677, 0.4344, 0.4811], ["Y", "4a", 0.3227, 0.0994, 0.9919], ["Si", "4a", 0.0814, 0.2712, 0.7176], ["Si", "4a", 0.2546, 0.2346, 0.2622], ["S", "4a", -0.0002, 0.4095, 0.7865], ["S", "4a", -0.0007, 0.2713, 0.4734], ["S", "4a", 0.1015, 0.0616, 0.8237], ["S", "4a", 0.1077, 0.3223, 0.1796], ["S", "4a", 0.2306, 0.3514, 0.79], ["S", "4a", 0.2604, 0.0137, 0.1988], ["S", "4a", 0.3262, 0.2408, 0.5062], ["S", "4a", 0.3237, 0.3629, 0.1598]], "relaxed_in": "r²SCAN", "starting_structure": "a guess, made by putting other elements into another crystal's structure, and relaxing or resizing it with learned potentials"}, "ground_state": {"method": "r²SCAN", "program": "dft", "energy_above_hull_meV_per_atom": 0, "magnetic_order": "none"}, "notes_on_the_results": {"notes": ["By Löwdin's projections, S1's p orbital along the axis of Vzz holds 1.38 electrons, and the two across it 1.67 each on average; S6's p orbital along the axis of Vzz holds 1.38 electrons, and the two across it 1.66 each on average; S8's p orbital along the axis of Vzz holds 1.41 electrons, and the two across it 1.66 each on average. These counts move charge from anions to cations, so they compare only between sites with like neighbours, and to about 0.03 electron. In our tests such counts followed large changes of a gradient, but not always those of about 10%.", "Where the asymmetry is near 1, Vzz's sign and axis say little."]}, "run_times": {"this_property": ["r²SCAN single point with electric field gradients (26 atoms, 72 k-points): 25 s on 16 vCPUs (Intel Xeon).", "r²SCAN single point (26 atoms, 72 k-points): 30 s on 16 vCPUs (Intel Xeon).", "Together these used 15 vCPU-minutes."]}}